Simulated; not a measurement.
{"formula": "Ti3Sn", "space_group": "Cmcm", "property": "phonon-limited electrical resistivity", "method": {"name": "An attempt at harmonic phonons and their coupling to each spin's electrons by linear response in PBEsol, without spin–orbit coupling", "program": "dft", "known_error": "It leaves out magnons and disorder of the spins, and in our tests it gave 0.24 to 0.79 times the measured resistivities of seven magnets that are ordered at 300 K, and Fe's current a polarisation of 21%, against 77% measured in a film (arXiv:2412.20531)."}, "notes": ["It's in PBEsol since the DFT code's linear response in r²SCAN doesn't take magnets.", "The remaining notes are on the crystal's structure and ground state.", "r²SCAN can give a metal moments that are too large, or that the real one lacks, and can choose the wrong order."], "caution": "The crystal's structure or ground state is in some doubt; see the notes after the results.", "structure": {"cell": {"a": 5.736, "b": 10.629, "c": 4.739}, "sites": [["Ti", "4c", 0, 0.1826, 0.25], ["Ti", "8g", 0.2365, 0.9283, 0.25], ["Sn", "4c", 0, 0.6667, 0.25]], "relaxed_in": "r²SCAN", "starting_structure": "a calculated one from the Materials Project"}, "values": {"resistivity_300K_microohm_cm": null}, "ground_state": {"method": "r²SCAN", "program": "dft", "energy_above_hull_meV_per_atom": 5, "magnetic_order": "antiferromagnetic"}, "notes_on_the_results": {"notes": ["No value is given. PBEsol loses its moments, so the response would be of another state than the ground state's. Either state may be the real one.", "The remaining notes are on the crystal's structure and ground state.", "The crystal lies 5 meV per atom above another structure of this formula, one built by analogy in space group Pm-3n.", "In its magnetic order, a distortion strains the crystal by up to 0.9% and shifts atoms by up to 0.08 Å, which is averaged out in the structure that is given."]}, "run_times": {"this_property": ["PBEsol single point (16 atoms, 36 k-points, spin-polarised): 17 s on 4 vCPUs (AMD EPYC).", "PBEsol single point, 2 runs (16 atoms, 336 k-points): 16 s and 32 s (spin-polarised) on 16 vCPUs (AMD EPYC).", "PBEsol relaxation (16 atoms, 144 k-points, 7 steps): 19 s on 16 vCPUs (AMD EPYC).", "Together these used 19 vCPU-minutes."]}}